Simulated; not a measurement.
{"formula": "Li8Nb2O9", "space_group": "P-1", "property": "electric field gradients and quadrupole couplings", "method": {"name": "r²SCAN", "program": "dft", "known_error": "In our tests on 74 crystals, 83 quadrupole couplings of various elements lay typically 10% from the measured ones, and within 25% four times in five, though small ones can be far off."}, "notes": ["The gradients are for atoms at rest. Vzz is the tensor's principal value of largest size. A coupling is the size of eQVzz/h, for the isotope's tabulated quadrupole moment Q (Stone, IAEA, INDC(NDS)-0833, 2021). A site's number counts its element's sites in the structure's order.", "The remaining notes are on the crystal's structure and ground state.", "In a wide-gap oxide of Ti, V, Nb, Ta, Mo or W, the gap in r²SCAN is typically 0 to 15% below the measured edge of absorption, by our tests."], "caution": "Some of these results are doubtful; see the notes after them.", "structure": {"cell": {"a": 5.845, "b": 8.763, "c": 15.144, "alpha": 87.15, "beta": 79.16, "gamma": 70.65}, "sites": [["Li", "2i", 0.0216, 0.1257, 0.0429], ["Li", "2i", 0.0672, 0.6216, 0.462], ["Li", "2i", 0.0913, 0.8776, 0.7368], ["Li", "2i", 0.0957, 0.4083, 0.1429], ["Li", "2i", 0.1705, 0.6239, 0.2383], ["Li", "2i", 0.1751, 0.8702, 0.5372], ["Li", "2i", 0.2056, 0.3732, 0.9605], ["Li", "2i", 0.2445, 0.909, 0.3459], ["Li", "2i", 0.2856, 0.6274, 0.0498], ["Li", "2i", 0.2897, 0.3758, 0.7625], ["Li", "2i", 0.3297, 0.1289, 0.4456], ["Li", "2i", 0.3684, 0.8394, 0.1599], ["Li", "2i", 0.416, 0.3789, 0.5235], ["Li", "2i", 0.4395, 0.8771, 0.9781], ["Li", "2i", 0.4496, 0.1246, 0.261], ["Li", "2i", 0.4741, 0.6589, 0.6483], ["Nb", "2i", 0.0065, 0.3735, 0.3498], ["Nb", "2i", 0.1413, 0.1245, 0.8565], ["Nb", "2i", 0.2426, 0.1274, 0.6385], ["Nb", "2i", 0.3924, 0.6237, 0.8553], ["O", "2i", 0.0229, 0.3555, 0.8567], ["O", "2i", 0.0367, 0.1369, 0.5546], ["O", "2i", 0.0422, 0.8739, 0.2523], ["O", "2i", 0.1005, 0.6342, 0.9404], ["O", "2i", 0.1034, 0.3764, 0.6574], ["O", "2i", 0.1302, 0.1431, 0.3436], ["O", "2i", 0.1462, 0.8877, 0.0629], ["O", "2i", 0.193, 0.6235, 0.7494], ["O", "2i", 0.2053, 0.3842, 0.4365], ["O", "2i", 0.2638, 0.8731, 0.8429], ["O", "2i", 0.2775, 0.6142, 0.5593], ["O", "2i", 0.3094, 0.3725, 0.2471], ["O", "2i", 0.3401, 0.113, 0.9437], ["O", "2i", 0.359, 0.8961, 0.643], ["O", "2i", 0.4217, 0.364, 0.0563], ["O", "2i", 0.4238, 0.1251, 0.7506], ["O", "2i", 0.4747, 0.8575, 0.441], ["O", "2i", 0.4882, 0.6059, 0.1558]], "relaxed_in": "r²SCAN", "starting_structure": "a calculated one from the Materials Project"}, "values": {"sites": {"Li1": {"Vzz_1e21_V_per_m2": -0.188, "asymmetry": 0.67, "isotope": "7Li", "quadrupole_coupling_size_MHz": 0.182, "highest_NQR_line_MHz": 0.098}, "Li2": {"Vzz_1e21_V_per_m2": -0.155, "asymmetry": 0.66, "isotope": "7Li", "quadrupole_coupling_size_MHz": 0.15, "highest_NQR_line_MHz": 0.08}, "Li3": {"Vzz_1e21_V_per_m2": 0.119, "asymmetry": 0.84, "isotope": "7Li", "quadrupole_coupling_size_MHz": 0.115, "highest_NQR_line_MHz": 0.064}, "Li4": {"Vzz_1e21_V_per_m2": 0.082, "asymmetry": 0.78, "isotope": "7Li", "quadrupole_coupling_size_MHz": 0.079, "highest_NQR_line_MHz": 0.043}, "Li5": {"Vzz_1e21_V_per_m2": 0.136, "asymmetry": 0.63, "isotope": "7Li", "quadrupole_coupling_size_MHz": 0.131, "highest_NQR_line_MHz": 0.07}, "Li6": {"Vzz_1e21_V_per_m2": -0.064, "asymmetry": 0.98, "isotope": "7Li", "quadrupole_coupling_size_MHz": 0.062, "highest_NQR_line_MHz": 0.036}, "Li7": {"Vzz_1e21_V_per_m2": -0.079, "asymmetry": 0.3, "isotope": "7Li", "quadrupole_coupling_size_MHz": 0.077, "highest_NQR_line_MHz": 0.039}, "Li8": {"Vzz_1e21_V_per_m2": -0.079, "asymmetry": 0.56, "isotope": "7Li", "quadrupole_coupling_size_MHz": 0.076, "highest_NQR_line_MHz": 0.04}, "Li9": {"Vzz_1e21_V_per_m2": 0.056, "asymmetry": 0.87, "isotope": "7Li", "quadrupole_coupling_size_MHz": 0.054, "highest_NQR_line_MHz": 0.03}, "Li10": {"Vzz_1e21_V_per_m2": 0.119, "asymmetry": 0.45, "isotope": "7Li", "quadrupole_coupling_size_MHz": 0.115, "highest_NQR_line_MHz": 0.06}, "Li11": {"Vzz_1e21_V_per_m2": -0.085, "asymmetry": 0.25, "isotope": "7Li", "quadrupole_coupling_size_MHz": 0.082, "highest_NQR_line_MHz": 0.041}, "Li12": {"Vzz_1e21_V_per_m2": -0.068, "asymmetry": 0.73, "isotope": "7Li", "quadrupole_coupling_size_MHz": 0.066, "highest_NQR_line_MHz": 0.036}, "Li13": {"Vzz_1e21_V_per_m2": -0.111, "asymmetry": 0.57, "isotope": "7Li", "quadrupole_coupling_size_MHz": 0.107, "highest_NQR_line_MHz": 0.056}, "Li14": {"Vzz_1e21_V_per_m2": 0.08, "asymmetry": 0.82, "isotope": "7Li", "quadrupole_coupling_size_MHz": 0.078, "highest_NQR_line_MHz": 0.043}, "Li15": {"Vzz_1e21_V_per_m2": 0.133, "asymmetry": 0.28, "isotope": "7Li", "quadrupole_coupling_size_MHz": 0.129, "highest_NQR_line_MHz": 0.065}, "Li16": {"Vzz_1e21_V_per_m2": 0.081, "asymmetry": 0.6, "isotope": "7Li", "quadrupole_coupling_size_MHz": 0.079, "highest_NQR_line_MHz": 0.042}, "Nb1": {"Vzz_1e21_V_per_m2": 3.45, "asymmetry": 0.45, "Vzz_axis": "at 82° to its shortest bond (to O)", "isotope": "93Nb", "quadrupole_coupling_size_MHz": 26.7, "highest_NQR_line_MHz": 4.37}, "Nb2": {"Vzz_1e21_V_per_m2": -1.86, "asymmetry": 0.56, "Vzz_axis": "at 67° to its shortest bond (to O)", "isotope": "93Nb", "quadrupole_coupling_size_MHz": 14.4, "highest_NQR_line_MHz": 2.34}, "Nb3": {"Vzz_1e21_V_per_m2": 3.38, "asymmetry": 0.3, "Vzz_axis": "at 31° to its shortest bond (to O)", "isotope": "93Nb", "quadrupole_coupling_size_MHz": 26.2, "highest_NQR_line_MHz": 4.33}, "Nb4": {"Vzz_1e21_V_per_m2": -3.65, "asymmetry": 0.91, "Vzz_axis": "towards a neighbouring O", "isotope": "93Nb", "quadrupole_coupling_size_MHz": 28.3, "highest_NQR_line_MHz": 4.37}, "O1": {"Vzz_1e21_V_per_m2": 0.6, "asymmetry": 0.69, "isotope": "17O", "quadrupole_coupling_size_MHz": 0.37, "highest_NQR_line_MHz": 0.103}, "O2": {"Vzz_1e21_V_per_m2": -1.64, "asymmetry": 0.6, "isotope": "17O", "quadrupole_coupling_size_MHz": 1.02, "highest_NQR_line_MHz": 0.288}, "O3": {"Vzz_1e21_V_per_m2": -1.2, "asymmetry": 0.75, "isotope": "17O", "quadrupole_coupling_size_MHz": 0.74, "highest_NQR_line_MHz": 0.204}, "O4": {"Vzz_1e21_V_per_m2": 1.02, "asymmetry": 0.78, "isotope": "17O", "quadrupole_coupling_size_MHz": 0.631, "highest_NQR_line_MHz": 0.173}, "O5": {"Vzz_1e21_V_per_m2": 1.25, "asymmetry": 0.6, "isotope": "17O", "quadrupole_coupling_size_MHz": 0.773, "highest_NQR_line_MHz": 0.219}, "O6": {"Vzz_1e21_V_per_m2": 1.23, "asymmetry": 0.82, "isotope": "17O", "quadrupole_coupling_size_MHz": 0.763, "highest_NQR_line_MHz": 0.208}, "O7": {"Vzz_1e21_V_per_m2": -1.47, "asymmetry": 0.79, "isotope": "17O", "quadrupole_coupling_size_MHz": 0.912, "highest_NQR_line_MHz": 0.25}, "O8": {"Vzz_1e21_V_per_m2": 1.59, "asymmetry": 0.55, "isotope": "17O", "quadrupole_coupling_size_MHz": 0.984, "highest_NQR_line_MHz": 0.28}, "O9": {"Vzz_1e21_V_per_m2": 0.78, "asymmetry": 0.62, "isotope": "17O", "quadrupole_coupling_size_MHz": 0.481, "highest_NQR_line_MHz": 0.135}, "O10": {"Vzz_1e21_V_per_m2": 1.27, "asymmetry": 0.18, "isotope": "17O", "quadrupole_coupling_size_MHz": 0.789, "highest_NQR_line_MHz": 0.235}, "O11": {"Vzz_1e21_V_per_m2": 0.8, "asymmetry": 0.42, "isotope": "17O", "quadrupole_coupling_size_MHz": 0.494, "highest_NQR_line_MHz": 0.144}, "O12": {"Vzz_1e21_V_per_m2": 1.89, "asymmetry": 0.56, "isotope": "17O", "quadrupole_coupling_size_MHz": 1.17, "highest_NQR_line_MHz": 0.333}, "O13": {"Vzz_1e21_V_per_m2": 1.86, "asymmetry": 0.99, "isotope": "17O", "quadrupole_coupling_size_MHz": 1.15, "highest_NQR_line_MHz": 0.304}, "O14": {"Vzz_1e21_V_per_m2": 0.66, "asymmetry": 0.4, "isotope": "17O", "quadrupole_coupling_size_MHz": 0.41, "highest_NQR_line_MHz": 0.119}, "O15": {"Vzz_1e21_V_per_m2": -0.98, "asymmetry": 0.68, "isotope": "17O", "quadrupole_coupling_size_MHz": 0.61, "highest_NQR_line_MHz": 0.17}, "O16": {"Vzz_1e21_V_per_m2": -1.15, "asymmetry": 0.79, "isotope": "17O", "quadrupole_coupling_size_MHz": 0.714, "highest_NQR_line_MHz": 0.196}, "O17": {"Vzz_1e21_V_per_m2": -1.91, "asymmetry": 0.3, "isotope": "17O", "quadrupole_coupling_size_MHz": 1.18, "highest_NQR_line_MHz": 0.348}, "O18": {"Vzz_1e21_V_per_m2": 1.25, "asymmetry": 0.7, "isotope": "17O", "quadrupole_coupling_size_MHz": 0.777, "highest_NQR_line_MHz": 0.216}}}, "ground_state": {"method": "r²SCAN", "program": "dft", "energy_above_hull_meV_per_atom": 0, "magnetic_order": "none"}, "notes_on_the_results": {"notes": ["By Löwdin's projections, Nb1's d orbitals hold 3.16 electrons, and dxy + dx²−y² − (dxz + dyz)/2 − dz² is +0.01, with z along the axis of Vzz; Nb3's d orbitals hold 3.18 electrons, and dxy + dx²−y² − (dxz + dyz)/2 − dz² is +0.01, with z along the axis of Vzz; Nb4's d orbitals hold 3.16 electrons, and dxy + dx²−y² − (dxz + dyz)/2 − dz² is −0.02, with z along the axis of Vzz. These counts move charge from anions to cations, so they compare only between sites with like neighbours, and to about 0.03 electron. A positive imbalance makes Vzz more positive, but uneven p orbitals, which aren't counted, often outweigh it.", "Where the asymmetry is near 1, Vzz's sign and axis say little."]}, "run_times": {"this_property": ["r²SCAN single point with electric field gradients (76 atoms, 72 k-points): 43 s on 16 vCPUs (AMD EPYC).", "r²SCAN single point (76 atoms, 72 k-points): 75 s on 16 vCPUs (AMD EPYC).", "Together these used 31 vCPU-minutes."]}}